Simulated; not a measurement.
{"formula": "Zr2NiPdAu2In2", "space_group": "P-4m2", "property": "Mössbauer parameters", "of": {"nucleus": "197Au"}, "method": {"name": "r²SCAN", "program": "dft", "known_error": "Those of linear gold(I) were 11 to 38% too small, and those of square-planar gold(III) up to 1.9 mm/s off, most of all where the measured one is near zero."}, "notes": ["Spin–orbit coupling is left out, which can move the gradients at and beside Au and In. In our tests it moved some heavy elements' by next to nothing, and Bi's in Bi₂Se₃ by over half.", "The line was fitted to shifts from −1.47 to +2.45 mm/s, so one outside that range may be further off."], "caution": "Some of these results are doubtful; see the notes after them.", "values": {"sites": {"Au1": {"isomer_shift_mm_per_s": null, "quadrupole_splitting_mm_per_s": 0.12, "Vzz_1e21_V_per_m2": 1.13, "asymmetry": 0, "Vzz_axis": "along c"}, "Au2": {"isomer_shift_mm_per_s": null, "quadrupole_splitting_mm_per_s": -0.07}}}, "structure": {"cell": {"a": 4.643, "c": 6.701}, "sites": [["Zr", "2g", 0, 0.5, 0.241], ["Ni", "1a", 0, 0, 0], ["Pd", "1c", 0.5, 0.5, 0.5], ["Au", "1b", 0.5, 0.5, 0], ["Au", "1d", 0, 0, 0.5], ["In", "2g", 0, 0.5, 0.7538]], "relaxed_in": "r²SCAN", "starting_structure": "a calculated one from the Open Quantum Materials Database"}, "ground_state": {"method": "r²SCAN", "program": "dft", "energy_above_hull_meV_per_atom": 74, "magnetic_order": "none"}, "notes_on_the_results": {"notes": ["The parameters are for atoms at rest. Velocities are for the γ ray of 77.3 keV. The splitting has the sign of eQVzz, for the ground level's tabulated quadrupole moment Q of +547 mb (Stone, IAEA, INDC(NDS)-0833, 2021). A site's number counts its element's sites in the structure's order.", "At Au1 the isomer shift comes out as +4.56 mm/s.", "At Au2 the isomer shift comes out as +3.97 mm/s.", "At Au2, a coarser mesh of k-points changes the quadrupole splitting by 0.02 mm/s.", "So its gradient, in 10²¹ V/m², isn't given as a value: Vzz = −0.62 along c and η = 0.", "By Löwdin's projections in the DFT code, Au1's d orbitals hold 9.54 electrons, and dxy + dx²−y² − (dxz + dyz)/2 − dz² is 0.00, with z along the axis of Vzz; Au2's d orbitals hold 9.57 electrons, and dxy + dx²−y² − (dxz + dyz)/2 − dz² is 0.00, with z along the axis of Vzz. These counts move charge from anions to cations, so they compare only between sites with like neighbours, and to about 0.03 electron. A positive imbalance makes Vzz more positive, but uneven p orbitals, which aren't counted, often outweigh it.", "The isomer shift is against a source in Pt, from the density at the nucleus by a straight line that is fitted to the measured shifts of 12 sites. It misses those by nearly a fifth of their range, so the shift isn't given as a value."]}, "run_times": {"this_property": ["r²SCAN single point with electric field gradients (8 atoms, 2,700 k-points): 70 s on 4 vCPUs (Intel Xeon).", "r²SCAN single point with electric field gradients on a coarser k-mesh as a check (8 atoms, 1,280 k-points): 92 s on 4 vCPUs (Intel Xeon).", "r²SCAN single point (8 atoms, 640 k-points): 50 s on 4 vCPUs (AMD EPYC).", "Together these used 14 vCPU-minutes."]}}